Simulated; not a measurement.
{"formula": "Zn2P2S7", "space_group": "C2", "property": "electric field gradients and quadrupole couplings", "method": {"name": "r²SCAN", "program": "dft", "known_error": "In our tests on 74 crystals, 83 quadrupole couplings of various elements lay typically 10% from the measured ones, and within 25% four times in five, though small ones can be far off."}, "notes": ["The gradients are for atoms at rest. Vzz is the tensor's principal value of largest size. A coupling is the size of eQVzz/h, for the isotope's tabulated quadrupole moment Q (Stone, IAEA, INDC(NDS)-0833, 2021). A site's number counts its element's sites in the structure's order.", "The remaining notes are on the crystal's structure and ground state.", "The gap in r²SCAN is typically 20 to 30% too narrow, by our tests."], "caution": "Some of these results are doubtful; see the notes after them.", "structure": {"cell": {"a": 10.647, "b": 5.617, "c": 8.294, "beta": 105.78}, "sites": [["Zn", "4c", 0.2048, 0, 0.6484], ["P", "4c", 0.0771, 0.9723, 0.2096], ["S", "2a", 0, 0.204, 0], ["S", "4c", 0.0525, 0.7617, 0.7252], ["S", "4c", 0.1356, 0.2301, 0.3968], ["S", "4c", 0.2201, 0.789, 0.1506]], "relaxed_in": "r²SCAN", "starting_structure": "a calculated one from the Open Quantum Materials Database"}, "values": {"sites": {"Zn": {"Vzz_1e21_V_per_m2": -2.6, "asymmetry": 0.93, "Vzz_axis": "at 40° to its shortest bond (to S)", "isotope": "67Zn", "quadrupole_coupling_size_MHz": 7.67, "highest_NQR_line_MHz": 2.05}, "P": {"Vzz_1e21_V_per_m2": -3.08, "asymmetry": 0.81}, "S1": {"Vzz_1e21_V_per_m2": -22.0, "asymmetry": 0.56, "isotope": "33S", "quadrupole_coupling_size_MHz": 36.9, "highest_NQR_line_MHz": 19.4}, "S2": {"Vzz_1e21_V_per_m2": 18.3, "asymmetry": 0.5, "isotope": "33S", "quadrupole_coupling_size_MHz": 30.7, "highest_NQR_line_MHz": 16.0}, "S3": {"Vzz_1e21_V_per_m2": 16.4, "asymmetry": 0.64, "isotope": "33S", "quadrupole_coupling_size_MHz": 27.4, "highest_NQR_line_MHz": 14.6}, "S4": {"Vzz_1e21_V_per_m2": 18.8, "asymmetry": 0.5, "isotope": "33S", "quadrupole_coupling_size_MHz": 31.6, "highest_NQR_line_MHz": 16.4}}}, "ground_state": {"method": "r²SCAN", "program": "dft", "energy_above_hull_meV_per_atom": 9, "magnetic_order": "none"}, "notes_on_the_results": {"notes": ["Where the asymmetry is near 1, Vzz's sign and axis say little."]}, "run_times": {"this_property": ["r²SCAN single point with electric field gradients (11 atoms, 192 k-points): 24 s on 4 vCPUs (AMD EPYC)."]}}